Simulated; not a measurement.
{"formula": "LiAuGa2S4", "space_group": "I-4", "property": "band gap", "method": {"name": "HSE06, without phonons or spin–orbit coupling, but for the values that name the coupling", "program": "dft", "known_error": "In our tests on 150 semiconductors to which it gave 1 to 4 eV, HSE06 missed the measured gap by 0.3 eV on average, and was up to about 1 eV too narrow in ionic ones."}, "notes": ["HSE06's band edges were sought on its k-mesh, at points where the ground state's bands lie at or near their edges, and where its own levels pointed to a narrower gap. So a place that symmetry doesn't fix is usually taken from those bands, and is only rough.", "The change that spin–orbit coupling makes to the gap is from HSE06 made self-consistent with it.", "In our tests on 16 gaps under 4 eV, HSE06 with the coupling was 0.2 eV narrower than measured on average, and it can be 1 eV narrower in an ionic crystal.", "Coordinates of k are in the reciprocal axes of the conventional cell."], "values": {"band_gap_eV": 2.53, "gap_type": "indirect, but nearly direct", "valence_top_at": "near k = (0.33, 0.06, 1)", "conduction_bottom_at": "Γ", "least_direct_gap_eV": 2.56, "least_direct_gap_at": "Γ", "band_gap_with_spin_orbit_eV": 2.44, "least_direct_gap_with_spin_orbit_eV": 2.47}, "structure": {"cell": {"a": 5.608, "c": 10.437}, "sites": [["Li", "2a", 0, 0, 0], ["Au", "2c", 0, 0.5, 0.25], ["Ga", "2b", 0, 0, 0.5], ["Ga", "2d", 0, 0.5, 0.75], ["S", "8g", 0.2225, 0.2563, 0.6215]], "relaxed_in": "r²SCAN", "starting_structure": "a calculated one from the Open Quantum Materials Database"}, "ground_state": {"method": "r²SCAN", "program": "dft", "energy_above_hull_meV_per_atom": 46, "band_gap_eV": 1.84, "band_gap_with_spin_orbit_eV": 1.73, "magnetic_order": "none"}, "run_times": {"this_property": ["HSE06 single point with band energies, 2 runs (8 atoms, bands at 1 k-point): 4 s (3×3×3 k-mesh) and 19 s (4×4×4 k-mesh) on 16 vCPUs.", "HSE06+SOC single point with band energies (8 atoms, 3×3×3 k-mesh, bands at 1 k-point): 50 s on 16 vCPUs (Intel Xeon).", "Together these used 19 vCPU-minutes."]}}